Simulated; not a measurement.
{"formula": "MnCo3", "space_group": "P4/mmm", "property": "electric field gradients and quadrupole couplings", "method": {"name": "r²SCAN", "program": "dft", "known_error": "In our tests on 74 crystals, none a known magnet or with a U, 83 quadrupole couplings lay typically 10% from the measured ones, but small ones can be far off, and in four salts with nearly degenerate d orbitals Fe's Mössbauer splittings were mostly 1.6 to 3 times too large."}, "notes": ["The gradients are for atoms at rest. Vzz is the tensor's principal value of largest size. A coupling is the size of eQVzz/h, for the isotope's tabulated quadrupole moment Q (Stone, IAEA, INDC(NDS)-0833, 2021). A site's number counts its element's sites in the structure's order.", "The gradients are those of the magnetic state, whose order, uneven filling of the orbitals or slight distortion can give a site a gradient or an asymmetry that the structure's symmetry forbids. Where it makes a site's atoms differ, the largest is given. An NQR line leaves out the hyperfine field of that order, which would split it.", "The remaining notes are on the crystal's structure and ground state.", "r²SCAN puts the magnetic metals Cr, Fe and Co too low in energy beside many of their compounds, so one that has been made can seem unstable, most of all where that element is among its competing phases.", "r²SCAN can give a metal moments that are too large, or that the real one lacks, and can choose the wrong order."], "caution": "Some of these results are doubtful; see the notes after them.", "structure": {"cell": {"a": 2.833, "c": 5.775}, "sites": [["Mn", "1a", 0, 0, 0], ["Co", "1b", 0, 0, 0.5], ["Co", "2h", 0.5, 0.5, 0.2647]], "relaxed_in": "r²SCAN", "starting_structure": "a calculated one from the Alexandria database"}, "values": {"sites": {"Mn": {"Vzz_1e21_V_per_m2": 0.58, "asymmetry": 0.0, "isotope": "55Mn", "quadrupole_coupling_size_MHz": 4.61, "highest_NQR_line_MHz": 1.38}, "Co1": {"Vzz_1e21_V_per_m2": -1.84, "asymmetry": 0.0, "Vzz_axis": "along c", "isotope": "59Co", "quadrupole_coupling_size_MHz": 18.7, "highest_NQR_line_MHz": 4.01}, "Co2": {"Vzz_1e21_V_per_m2": -0.9, "asymmetry": 0.0, "Vzz_axis": "along c", "isotope": "59Co", "quadrupole_coupling_size_MHz": 9.16, "highest_NQR_line_MHz": 1.96}}}, "ground_state": {"method": "r²SCAN", "program": "dft", "energy_above_hull_meV_per_atom": 3, "magnetic_order": "ferromagnetic"}, "notes_on_the_results": {"notes": ["By Löwdin's projections, Co1's d orbitals hold 7.68 electrons, and dxy + dx²−y² − (dxz + dyz)/2 − dz² is −0.05, with z along the axis of Vzz; Co2's d orbitals hold 7.76 electrons, and dxy + dx²−y² − (dxz + dyz)/2 − dz² is −0.04, with z along the axis of Vzz. These counts move charge from anions to cations, so they compare only between sites with like neighbours, and to about 0.03 electron. A positive imbalance makes Vzz more positive, but uneven p orbitals, which aren't counted, often outweigh it.", "At Mn, a coarser mesh of k-points may change the gradient by up to a quarter, or by 0.04 × 10²¹ V/m² where it is small."]}, "run_times": {"this_property": ["r²SCAN single point with electric field gradients, 2 runs (4 atoms, spin-polarised): 39 s (8,000 k-points) and 80 s (21,866 k-points) on 16 vCPUs (AMD EPYC).", "r²SCAN single point (4 atoms, 4,536 k-points, spin-polarised): 76 s on 4 vCPUs (AMD EPYC).", "Together these used 37 vCPU-minutes."]}}